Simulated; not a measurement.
{"formula": "CaPa2MoO8", "space_group": "Cmmm", "property": "band gap", "method": {"name": "HSE06, without phonons or spin–orbit coupling", "program": "dft", "known_error": "In our one test on a magnet of a 4d or 5d metal HSE06's gap was about 2 eV wider than the measured one, and in 44 magnetic insulators of 3d metals it missed by 0.7 eV on average."}, "notes": ["Spin–orbit coupling, which is left out, may change this gap.", "Coordinates of k are in the reciprocal axes of the conventional cell.", "The remaining notes are on the crystal's structure and ground state.", "Few compounds of Pa have been made, so a missing competing phase is likelier than usual.", "r²SCAN can choose the wrong magnetic order, or give one to a crystal that really has none."], "caution": "Some of these results are doubtful; see the notes after them.", "values": {"band_gap_eV": 1.68, "gap_type": "direct", "valence_top_at": "zone-boundary point k = (0, 1, 0)", "conduction_bottom_at": "zone-boundary point k = (0, 1, 0)", "least_direct_gap_eV": 1.68, "band_gap_with_spin_orbit_eV": null}, "structure": {"cell": {"a": 6.952, "b": 7.021, "c": 7.019}, "sites": [["Ca", "2a", 0, 0, 0], ["Pa", "4l", 0, 0.5, 0.2534], ["Mo", "2d", 0, 0, 0.5], ["O", "4i", 0, 0.3198, 0], ["O", "4j", 0, 0.3023, 0.5], ["O", "8o", 0.1923, 0, 0.285]], "relaxed_in": "r²SCAN", "starting_structure": "a calculated one from the Alexandria database"}, "ground_state": {"method": "r²SCAN", "program": "dft", "energy_above_hull_meV_per_atom": 175, "band_gap_eV": 0.36, "band_gap_with_spin_orbit_eV": 0.38, "magnetic_order": "ferromagnetic", "kind_of_order_is_decided_in_this_method": false}, "notes_on_the_results": {"notes": ["Both edges belong to the majority spin.", "HSE06 can hold up moments and open a false gap in a compound of a 4d or 5d metal that is really a metal, as many ruthenates and molybdates are.", "HSE06 with spin–orbit coupling isn't set up here for magnets. The change that the coupling makes in r²SCAN would leave a gap of 1.70 eV, but what it does to this partly filled shell there needn't hold in HSE06.", "The remaining notes are on the crystal's structure and ground state.", "The magnetic order is undecided, since the lowest states are too close to rank with confidence.", "The gap depends on the order: in r²SCAN and on the same k-points, another state, with opposed spins and no net moment, has a gap that is 0.29 eV wider."]}, "run_times": {"this_property": ["HSE06 single point with band energies (12 atoms, 45 k-points, bands at 6 k-points, spin-polarised): 2.9 min on 16 vCPUs (AMD EPYC)."]}}